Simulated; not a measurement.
{"material": "Pt₂Ga₃ on ZnO(000-1)", "family": "contacts to zinc oxide and gallium oxide", "design": {"semiconductor": "ZnO", "face": "(000-1)", "contact": "Pt2Ga3"}, "name": "Pt₂Ga₃ on ZnO(000-1)", "semiconductor": "ZnO", "semiconductor_face": "(000-1)", "contact": "Pt2Ga3", "contact_structure": "relaxed from COD 7221119", "contact_space_group": "P-3m1", "spin": "none, so any magnetic order is left out", "terminating_element": null, "segregated_element": null, "method": "Periodic cells of alternating semiconductor and contact, each with two interfaces and its own orientation of the contact, which takes the strain. The learned potential PET-MAD chose each cell's endings and arrangement. Our DFT code then relaxed all but the semiconductor's middle in r²SCAN (PAW, 480 eV). A barrier joins r²SCAN's Fermi level to the bulk's HSE06 band edges through the electrostatic potential in that middle, with spin–orbit coupling in the valence edge. It is the named face's, and the interface energy is the mean of that face's and the opposite one's. The interface energy is against the bulk semiconductor and the strained contact, whose strain energy is the learned potential's, at the chemical potentials given, which are in the middle of any range that is left free, and against the pure element for any added atoms. That with no reservoir has each cell at the potentials that favour it least, of those that the two crystals allow. A relaxation has settled once its forces are under 0.12 eV/Å and the next step promises under 0.03 eV, or once they are under 0.35 eV/Å and two steps have gained under 0.03 eV.", "check_against_measurements": {"summary": "This method failed its comparison with measurements on such contacts. Against published electron barriers of 28 contacts on ZnO and β-Ga₂O₃, it was 0.57 eV off (root mean square), and 0.28 eV too low on average. The difference between two contacts was 0.75 eV off, which is worse than the 0.25 eV of predicting none, as it makes barriers vary with the metal far more than measured ones do. Compounds and interface energies are unchecked. That comparison came before the search was made to favour stoichiometric faces, and a rerun of most of its cases was still worse than predicting none. The calculated gaps of ZnO and β-Ga₂O₃ are only 2.50 and 4.19 eV, against a measured 3.35 (as quoted in Allen's thesis, University of Canterbury, 2008) and 4.88 (as quoted by Mock et al., Physical Review B 96, 245205, 2017), so hole barriers are probably too low. So these values are this method's, and aren't known to be a real contact's.", "properties": {}}, "notes": ["on this polar face the barrier is rough, as the potential's slope in the semiconductor's middle is followed in a straight line to the face", "every interface is clean and at 0 K; the search lets the outer 3 to 4 Å of each crystal mix, which for a reactive metal can take up most or all of the contact, as that may be only 11 Å thick", "the search is short and can miss the lowest arrangement, and the barriers have no image lowering or band bending", "the k-mesh is shifted to leave out the zone's centre, so states at a band's very edge aren't sampled; a negative barrier means that the Fermi level lies in the band, and its size is rough", "VASP supplied the band edges' small steps from the k-mesh to the true extrema, and the spin–orbit shift", "in choosing the cells, any more or less O than a stoichiometric face has was priced at whichever end of the semiconductor's range of chemical potentials favours it least", "the search could add or remove outer atoms, so the element that meets the contact needn't be the one that usually ends this face"], "caution": "Some of these results are doubtful; see the notes after them.", "electron_barrier_eV": 0.15, "hole_barrier_eV": 2.35, "hse06_band_gap_eV": 2.5, "interface_energy_J_per_m2": 1.0, "interface_energy_with_no_reservoir_J_per_m2": 1.27, "values_are": "means over the cells", "cells_without_a_result": 0, "barrier_standard_error_eV": 0.27, "barrier_standard_error_is": "from the 0.27 eV by which such a contact's cells usually scatter", "chemical_potentials_against_the_elements_eV": {"Zn": -1.64, "O": -1.64, "Pt": -0.8, "Ga": -0.54}, "cells": [{"contact_face": "(0001)", "contact_strains_percent": [0.9, 0.9], "area_angstrom2": 63.6, "formula": "Ga40O63Pt24Zn63", "electron_barrier_eV": 0.15, "hole_barrier_eV": 2.35, "interface_energy_J_per_m2": 1.0, "rough_electron_barrier_at_the_opposite_face_eV": 0.22, "k_mesh": [4, 4, 1], "largest_force_eV_per_angstrom": 0.046, "relaxation_settled": true, "thickest_mixed_layer_angstrom": 2.1, "contact_atoms": 64, "contact_atoms_over_3.6_angstrom_from_the_semiconductors": 43, "structure_from_the_learned_potential": {"lattice_angstrom": [[6.478, 5.61, 0.0], [-8.097, 2.805, 0.0], [0.412, -0.2, 40.477]], "species": ["Ga", "Ga", "Ga", "Ga", "Pt", "Pt", "Pt", "Pt", "Zn", "Ga", "Ga", "Ga", "Zn", "Ga", "Zn", "Zn", "O", "O", "Zn", "O", "O", "O", "O", "Zn", "Zn", "O", "Zn", "Zn", "Zn", "Zn", "O", "O", "Zn", "O", "O", "Zn", "O", "O", "O", "Zn", "Zn", "Zn", "Zn", "Zn", "Zn", "Zn", "Zn", "O", "O", "O", "O", "O", "O", "O", "Zn", "Zn", "Zn", "Zn", "Zn", "Zn", "Zn", "O", "O", "O", "O", "O", "O", "O", "Zn", "Zn", "Zn", "Zn", "Zn", "Zn", "Zn", "O", "O", "O", "O", "O", "O", "O", "Zn", "Zn", "Zn", "Zn", "Zn", "Zn", "Zn", "O", "O", "O", "O", "O", "O", "O", "Zn", "Zn", "Zn", "Zn", "Zn", "Zn", "Zn", "O", "O", "O", "O", "O", "O", "O", "Zn", "Zn", "Zn", "Zn", "Zn", "Zn", "Zn", "O", "O", "O", "O", "O", "O", "O", "Zn", "Zn", "Zn", "Zn", "Zn", "Zn", "Zn", "O", "O", "O", "O", "O", "O", "O", "Ga", "Ga", "Ga", "Ga", "Pt", "Pt", "Pt", "Pt", "Ga", "Ga", "Ga", "Ga", "Ga", "Ga", "Ga", "Ga", "Pt", "Pt", "Pt", "Pt", "Ga", "Ga", "Ga", "Ga", "Pt", "Pt", "Pt", "Pt", "Ga", "Ga", "Ga", "Ga", "Ga", "Ga", "Ga", "Ga", "Pt", "Pt", "Pt", "Pt", "Ga", "Ga", "Ga", "Ga", "Pt", "Pt", "Pt", "Pt", "Ga", "Ga", "Ga", "Ga"], "cartesian_positions_angstrom": [[-0.797, -0.398, -14.322], [-4.855, 1.006, -14.215], [-1.64, 3.749, -14.27], [2.417, 2.347, -14.27], [-2.417, 1.419, -13.252], [0.811, 4.238, -13.255], [-3.229, 5.687, -13.445], [-6.521, 2.828, -13.259], [-4.028, 3.348, -13.092], [-0.847, 6.116, -12.988], [3.233, 4.672, -13.005], [-0.003, 1.912, -12.88], [-5.026, 2.803, -10.834], [-3.242, 5.623, -10.934], [-1.702, 2.713, -10.828], [0.098, 5.479, -10.736], [-0.114, 3.677, -10.037], [-3.288, 3.829, -10.206], [-1.489, 8.415, -10.801], [1.622, 6.568, -10.117], [-1.667, 6.48, -10.176], [3.33, 3.752, -10.175], [-1.494, 0.888, -10.03], [3.321, 5.785, -10.748], [1.573, 2.933, -10.792], [-6.465, 3.88, -10.049], [-3.247, 3.751, -8.163], [1.622, 6.559, -8.107], [-1.621, 6.544, -8.138], [-1.584, 0.93, -8.061], [1.63, 2.848, -7.499], [3.242, 5.612, -7.529], [-6.473, 3.78, -8.077], [-1.586, 8.396, -7.498], [-1.662, 2.806, -7.497], [3.247, 3.75, -8.137], [-0.003, 5.619, -7.532], [-3.238, 5.614, -7.543], [-4.849, 2.821, -7.526], [-0.031, 3.724, -8.064], [-4.855, 2.81, -5.529], [-3.238, 5.612, -5.541], [-1.632, 2.81, -5.506], [-0.0, 5.616, -5.53], [0.007, -0.006, -5.506], [1.625, 2.817, -5.507], [3.238, 5.612, -5.529], [-6.473, 3.747, -4.915], [3.249, 3.747, -4.916], [-3.246, 3.752, -4.912], [-1.621, 6.539, -4.916], [-1.618, 0.935, -4.918], [-0.004, 3.746, -4.918], [1.62, 6.55, -4.921], [-6.478, 3.74, -2.929], [3.239, 3.74, -2.929], [-3.239, 3.74, -2.929], [-1.619, 6.545, -2.929], [-1.619, 0.935, -2.929], [0.0, 3.74, -2.929], [1.619, 6.545, -2.929], [-4.858, 2.805, -2.296], [-3.239, 5.61, -2.296], [-1.619, 2.805, -2.296], [0.0, 5.61, -2.296], [0.0, 0.0, -2.296], [1.619, 2.805, -2.296], [3.239, 5.61, -2.296], [-4.858, 2.805, -0.316], [-3.239, 5.61, -0.316], [-1.619, 2.805, -0.316], [0.0, 5.61, -0.316], [0.0, 0.0, -0.316], [1.619, 2.805, -0.316], [3.239, 5.61, -0.316], [-6.478, 3.74, 0.316], [3.239, 3.74, 0.316], [-3.239, 3.74, 0.316], [-1.619, 6.545, 0.316], [-1.619, 0.935, 0.316], [0.0, 3.74, 0.316], [1.619, 6.545, 0.316], [-6.478, 3.74, 2.296], [3.239, 3.74, 2.296], [-3.239, 3.74, 2.296], [-1.619, 6.545, 2.296], [-1.619, 0.935, 2.296], [0.0, 3.74, 2.296], [1.619, 6.545, 2.296], [-4.858, 2.805, 2.929], [-3.239, 5.61, 2.929], [-1.619, 2.805, 2.929], [0.0, 5.61, 2.929], [0.0, 0.0, 2.929], [1.619, 2.805, 2.929], [3.239, 5.61, 2.929], [-4.863, 2.817, 4.897], [-3.242, 5.595, 4.898], [-1.634, 2.798, 4.905], [-0.002, 5.601, 4.9], [-0.002, -0.004, 4.902], [1.625, 2.8, 4.899], [3.249, 5.602, 4.904], [-6.483, 3.74, 5.554], [3.244, 3.731, 5.548], [-3.247, 3.737, 5.571], [-1.626, 6.536, 5.529], [-1.614, 0.932, 5.549], [-0.001, 3.726, 5.522], [1.622, 6.552, 5.502], [1.627, 6.58, 7.455], [-1.636, 6.518, 7.49], [3.262, 3.731, 7.517], [-6.506, 3.743, 7.522], [0.003, 3.692, 7.484], [-3.258, 3.727, 7.548], [-1.601, 0.935, 7.527], [0.02, 5.593, 8.041], [3.22, 5.616, 8.092], [-1.626, 2.812, 8.152], [1.642, 2.809, 8.177], [-1.615, 8.368, 8.161], [-4.899, 2.81, 8.195], [-3.231, 5.597, 8.222], [0.138, 5.481, 9.952], [3.244, 5.757, 10.043], [1.675, 2.905, 10.142], [-5.066, 2.804, 10.154], [-1.591, 2.764, 10.15], [-1.694, 8.297, 10.139], [-3.175, 5.559, 10.188], [-1.602, 0.915, 10.656], [-0.001, 3.718, 10.748], [1.597, 6.55, 10.758], [3.346, 3.849, 10.769], [-3.343, 3.654, 10.767], [-1.447, 6.396, 10.786], [-6.664, 3.84, 10.825], [0.562, 1.558, 12.54], [-0.654, 6.014, 12.557], [3.576, 4.429, 12.607], [-3.538, 3.232, 12.634], [1.894, 6.432, 13.086], [-1.043, 3.561, 13.235], [-2.172, 7.842, 13.418], [-5.223, 4.93, 13.477], [-2.134, 1.314, 13.995], [1.285, 4.082, 14.086], [-6.132, 2.6, 14.152], [-2.785, 5.42, 14.183], [2.007, 6.398, 15.592], [-2.046, 7.806, 15.826], [-1.178, 3.561, 15.695], [-5.272, 4.979, 15.872], [1.213, 4.082, 16.66], [-2.811, 5.427, 16.725], [-2.075, 1.267, 16.589], [-6.073, 2.622, 16.714], [-0.4, 5.91, 17.577], [3.638, 4.53, 17.555], [-3.644, 3.098, 17.574], [0.383, 1.716, 17.566], [2.031, 6.379, 18.424], [-2.042, 7.799, 18.458], [-1.207, 3.562, 18.442], [-5.274, 4.985, 18.473], [1.216, 4.053, 19.43], [-2.838, 5.448, 19.439], [-2.036, 1.244, 19.419], [-6.071, 2.64, 19.434], [2.027, 6.387, 20.93], [-2.029, 7.79, 20.944], [-1.214, 3.583, 20.937], [-5.26, 4.988, 20.96], [1.214, 4.071, 21.929], [-2.83, 5.446, 21.943], [-2.047, 1.246, 21.922], [-6.06, 2.63, 21.925], [-0.398, 5.916, 22.847], [3.634, 4.524, 22.837], [-3.65, 3.106, 22.835], [0.403, 1.716, 22.78], [2.023, 6.383, 23.715], [-2.014, 7.818, 23.614], [-1.199, 3.551, 23.646], [-5.296, 4.983, 23.643], [1.209, 4.038, 24.675], [-2.834, 5.453, 24.571], [-2.021, 1.246, 24.661], [-6.071, 2.654, 24.655]]}, "structure_relaxed_in_r2scan": {"lattice_angstrom": [[6.478, 5.61, 0.0], [-8.097, 2.805, 0.0], [0.436, -0.208, 40.501]], "species": ["Ga", "Ga", "Ga", "Ga", "Pt", "Pt", "Pt", "Pt", "Zn", "Ga", "Ga", "Ga", "Zn", "Ga", "Zn", "Zn", "O", "O", "Zn", "O", "O", "O", "O", "Zn", "Zn", "O", "Zn", "Zn", "Zn", "Zn", "O", "O", "Zn", "O", "O", "Zn", "O", "O", "O", "Zn", "Zn", "Zn", "Zn", "Zn", "Zn", "Zn", "Zn", "O", "O", "O", "O", "O", "O", "O", "Zn", "Zn", "Zn", "Zn", "Zn", "Zn", "Zn", "O", "O", "O", "O", "O", "O", "O", "Zn", "Zn", "Zn", "Zn", "Zn", "Zn", "Zn", "O", "O", "O", "O", "O", "O", "O", "Zn", "Zn", "Zn", "Zn", "Zn", "Zn", "Zn", "O", "O", "O", "O", "O", "O", "O", "Zn", "Zn", "Zn", "Zn", "Zn", "Zn", "Zn", "O", "O", "O", "O", "O", "O", "O", "Zn", "Zn", "Zn", "Zn", "Zn", "Zn", "Zn", "O", "O", "O", "O", "O", "O", "O", "Zn", "Zn", "Zn", "Zn", "Zn", "Zn", "Zn", "O", "O", "O", "O", "O", "O", "O", "Ga", "Ga", "Ga", "Ga", "Pt", "Pt", "Pt", "Pt", "Ga", "Ga", "Ga", "Ga", "Ga", "Ga", "Ga", "Ga", "Pt", "Pt", "Pt", "Pt", "Ga", "Ga", "Ga", "Ga", "Pt", "Pt", "Pt", "Pt", "Ga", "Ga", "Ga", "Ga", "Ga", "Ga", "Ga", "Ga", "Pt", "Pt", "Pt", "Pt", "Ga", "Ga", "Ga", "Ga", "Pt", "Pt", "Pt", "Pt", "Ga", "Ga", "Ga", "Ga"], "cartesian_positions_angstrom": [[-0.815, -0.401, -14.386], [-4.864, 0.996, -14.297], [-1.671, 3.754, -14.318], [2.405, 2.373, -14.334], [-2.407, 1.445, -13.271], [0.826, 4.23, -13.297], [-3.229, 5.702, -13.481], [-6.522, 2.824, -13.31], [-4.031, 3.366, -13.074], [-0.823, 6.1, -13.021], [3.258, 4.7, -13.018], [0.017, 1.913, -12.863], [-5.039, 2.786, -10.85], [-3.244, 5.621, -10.961], [-1.707, 2.693, -10.858], [0.109, 5.464, -10.785], [-0.13, 3.674, -10.044], [-3.282, 3.82, -10.209], [-1.473, 8.416, -10.835], [1.62, 6.556, -10.099], [-1.668, 6.483, -10.185], [3.317, 3.74, -10.177], [-1.485, 0.867, -10.03], [3.325, 5.791, -10.768], [1.562, 2.934, -10.819], [-6.454, 3.883, -10.047], [-3.247, 3.748, -8.196], [1.62, 6.554, -8.111], [-1.621, 6.543, -8.176], [-1.58, 0.922, -8.081], [1.626, 2.849, -7.492], [3.243, 5.605, -7.518], [-6.471, 3.78, -8.095], [-1.581, 8.389, -7.488], [-1.666, 2.8, -7.492], [3.245, 3.746, -8.168], [-0.009, 5.616, -7.521], [-3.238, 5.61, -7.539], [-4.845, 2.819, -7.516], [-0.037, 3.723, -8.089], [-4.852, 2.811, -5.536], [-3.238, 5.611, -5.555], [-1.634, 2.809, -5.517], [-0.003, 5.615, -5.538], [0.009, -0.008, -5.514], [1.625, 2.818, -5.516], [3.239, 5.608, -5.536], [-6.472, 3.747, -4.907], [3.25, 3.744, -4.905], [-3.245, 3.752, -4.902], [-1.623, 6.537, -4.904], [-1.617, 0.933, -4.908], [-0.006, 3.744, -4.908], [1.62, 6.548, -4.913], [-6.478, 3.74, -2.929], [3.239, 3.74, -2.929], [-3.239, 3.74, -2.929], [-1.619, 6.545, -2.929], [-1.619, 0.935, -2.929], [0.0, 3.74, -2.929], [1.619, 6.545, -2.929], [-4.858, 2.805, -2.296], [-3.239, 5.61, -2.296], [-1.619, 2.805, -2.296], [0.0, 5.61, -2.296], [0.0, 0.0, -2.296], [1.619, 2.805, -2.296], [3.239, 5.61, -2.296], [-4.858, 2.805, -0.316], [-3.239, 5.61, -0.316], [-1.619, 2.805, -0.316], [0.0, 5.61, -0.316], [0.0, 0.0, -0.316], [1.619, 2.805, -0.316], [3.239, 5.61, -0.316], [-6.478, 3.74, 0.316], [3.239, 3.74, 0.316], [-3.239, 3.74, 0.316], [-1.619, 6.545, 0.316], [-1.619, 0.935, 0.316], [0.0, 3.74, 0.316], [1.619, 6.545, 0.316], [-6.478, 3.74, 2.296], [3.239, 3.74, 2.296], [-3.239, 3.74, 2.296], [-1.619, 6.545, 2.296], [-1.619, 0.935, 2.296], [0.0, 3.74, 2.296], [1.619, 6.545, 2.296], [-4.858, 2.805, 2.929], [-3.239, 5.61, 2.929], [-1.619, 2.805, 2.929], [0.0, 5.61, 2.929], [0.0, 0.0, 2.929], [1.619, 2.805, 2.929], [3.239, 5.61, 2.929], [-4.864, 2.82, 4.901], [-3.244, 5.598, 4.9], [-1.634, 2.8, 4.913], [-0.003, 5.602, 4.908], [-0.005, -0.003, 4.906], [1.622, 2.804, 4.902], [3.246, 5.605, 4.912], [-6.486, 3.742, 5.551], [3.243, 3.73, 5.55], [-3.25, 3.741, 5.57], [-1.631, 6.537, 5.531], [-1.615, 0.932, 5.551], [-0.001, 3.727, 5.526], [1.619, 6.556, 5.504], [1.619, 6.586, 7.468], [-1.645, 6.518, 7.5], [3.259, 3.726, 7.526], [-6.512, 3.75, 7.524], [0.0, 3.697, 7.5], [-3.266, 3.74, 7.555], [-1.605, 0.932, 7.541], [0.011, 5.598, 8.038], [3.214, 5.611, 8.078], [-1.638, 2.813, 8.139], [1.64, 2.809, 8.187], [-1.614, 8.37, 8.164], [-4.904, 2.821, 8.194], [-3.236, 5.602, 8.252], [0.115, 5.506, 9.964], [3.226, 5.743, 10.037], [1.65, 2.906, 10.164], [-5.075, 2.824, 10.163], [-1.612, 2.763, 10.143], [-1.686, 8.309, 10.15], [-3.186, 5.568, 10.237], [-1.616, 0.908, 10.615], [-0.028, 3.731, 10.707], [1.587, 6.564, 10.714], [3.325, 3.85, 10.81], [-3.358, 3.655, 10.798], [-1.458, 6.41, 10.823], [-6.676, 3.853, 10.868], [0.535, 1.563, 12.602], [-0.68, 6.017, 12.606], [3.523, 4.439, 12.653], [-3.548, 3.208, 12.663], [1.863, 6.438, 13.077], [-1.027, 3.556, 13.22], [-2.215, 7.837, 13.402], [-5.211, 4.916, 13.456], [-2.124, 1.315, 13.933], [1.299, 4.066, 14.039], [-6.129, 2.611, 14.102], [-2.778, 5.41, 14.138], [2.01, 6.396, 15.581], [-2.006, 7.812, 15.816], [-1.156, 3.555, 15.689], [-5.219, 4.988, 15.858], [1.254, 4.076, 16.586], [-2.752, 5.436, 16.668], [-2.065, 1.258, 16.503], [-6.041, 2.64, 16.647], [-0.372, 5.912, 17.546], [3.656, 4.529, 17.545], [-3.625, 3.099, 17.545], [0.392, 1.718, 17.579], [2.027, 6.374, 18.375], [-2.054, 7.808, 18.416], [-1.212, 3.553, 18.395], [-5.281, 4.991, 18.43], [1.218, 4.053, 19.379], [-2.833, 5.448, 19.401], [-2.039, 1.243, 19.367], [-6.066, 2.642, 19.386], [2.035, 6.384, 20.901], [-2.021, 7.792, 20.918], [-1.208, 3.573, 20.911], [-5.252, 4.985, 20.932], [1.214, 4.07, 21.868], [-2.816, 5.442, 21.905], [-2.05, 1.244, 21.857], [-6.053, 2.622, 21.875], [-0.388, 5.914, 22.782], [3.647, 4.52, 22.8], [-3.644, 3.106, 22.785], [0.405, 1.717, 22.762], [2.056, 6.38, 23.662], [-1.991, 7.834, 23.576], [-1.182, 3.548, 23.62], [-5.285, 4.989, 23.597], [1.209, 4.033, 24.649], [-2.825, 5.449, 24.545], [-2.014, 1.244, 24.651], [-6.055, 2.656, 24.63]]}}], "notes_on_the_results": {"notes": ["at electron barriers under 0.37 eV the Fermi level is inside r²SCAN's own conduction band, whose electrons may hold the barrier up", "in its cell the two crystals have mixed, so the interface isn't abrupt: the barrier there is that of the mixed layer found, and not of the contact's own crystal and face, and the interface energy includes the heat of that reaction, as far as this thin cell and short search let it go", "the search could add or remove atoms at the chemical potentials given, as if from a reservoir, and the interface energy includes what that gained; had the two crystals been their only source, with pure elements left over, the same cells would give 1.27 J/m², or less if those elements reacted in turn"]}, "run_times": ["structure search with the learned potential PET-MAD (190 atoms): 777 s on 16 vCPUs (AMD EPYC).", "r²SCAN relaxation in our DFT code (190 atoms): 367 s on 16 vCPUs (Intel Xeon).", "r²SCAN single point in our DFT code (190 atoms): 857 s on 60 vCPUs (AMD EPYC)."]}